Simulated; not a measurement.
{"formula": "MgZnSeS", "space_group": "R3m", "property": "point defect", "of": {"defect": "interstitial H"}, "method": {"name": "r²SCAN supercell at one k-point, searched from several starting structures in PBEsol, corrected for its size, and set against HSE06's band edges", "program": "VASP 6.6.1, with our DFT code for the band edges and the permittivity, and pydefect 0.10.1 for the correction", "known_error": "Hydrogen's levels were 0.07 eV from measured ones on average in eight semiconductors, though in wide gaps it came out deep where a shallow state is also seen; formation energies were 0.5 eV off for Schottky and Frenkel pairs, nearly all in halides, and a like calculation of neutral oxygen vacancies was 0.8 eV off."}, "notes": ["Charges from +1 to −1 were calculated, in a supercell of 48 atoms whose images lie 10.6 Å apart. There, at one mean-value k-point, away from Γ, VASP relaxed eleven defect structures with PBEsol, and then, with r²SCAN, the best at each charge that the defect held. A relaxation stops, often at its first step in the second functional, once it is predicted to gain under 4 meV more in the first or 8 meV in the second, and that gain is counted. One that runs out of steps may have up to 50 meV left. The size correction (after Kumagai and Oba) uses a static permittivity of 7.6 to 7.9 by axis.", "H₂ is taken as no richer than at 1000 K and 1 bar, and all else is at 0 K. Steam and hydrogen's other gaseous compounds are counted only as solids at 0 K, so in a crystal that hydrogen reduces easily the true formation energy is higher.", "Only its likeliest places were calculated, so a lower one may have been missed. Only the nearest neighbours are listed, so longer bonds may be left out. HSE06 often makes so wide a gap too narrow, by a few tenths of an eV or, in the widest, by over 2 eV, so levels may lie further from one edge or both than is given, and one just inside the true gap may be missed. The edges' error also passes into the formation energies of charged states, and of those with a shallow or localised carrier.", "The remaining notes are on the crystal's structure and ground state.", "The gap in r²SCAN is typically 20 to 30% too narrow, by our tests."], "values": {"host_band_gap_eV": 3.02, "stable_charges": [1, -1], "transition_levels": [{"charges": "+1/-1", "above_valence_band_eV": 1.65, "below_conduction_band_eV": 1.37}], "formation_energy_with_fermi_level_at_valence_band_top_eV": {"+1": 0.5, "-1": 3.8}, "formation_energy_with_fermi_level_in_mid_gap_eV": 2.01, "growth_for_these_energies": {"favours_the_defect": "most", "chemical_potentials_from_elements_at_0_K_eV": {"H": -0.71}, "in_equilibrium_with": ["H₂ gas at 1000 K and 1 bar"]}}, "structure": {"cell": {"a": 4.011, "c": 19.619}, "sites": [["Mg", "3a", 0, 0, 0], ["Zn", "3a", 0, 0, 0.4923], ["Se", "3a", 0, 0, 0.8683], ["S", "3a", 0, 0, 0.3731]], "relaxed_in": "r²SCAN", "starting_structure": "a calculated one from the Alexandria database"}, "ground_state": {"method": "r²SCAN", "program": "our DFT code", "energy_above_hull_meV_per_atom": 26, "magnetic_order": "none"}, "notes_on_the_results": {"notes": ["Aligned by the mean electrostatic potential, HSE06's valence-band top lies 0.36 eV below r²SCAN's, and its conduction-band bottom 0.13 eV above r²SCAN's, whose gap is 2.53 eV with the supercell's settings. Unless it is said below, a deep level stays put while those edges move, so its depth changes by that edge's shift.", "The level (+1/−1) takes more than one electron at once (negative U), and there the charge 0 lies 0.40 eV higher with its electron self-trapped (and its self-interaction taken out).", "At a charge of +1, it has 1 S at 1.35 Å, and one Zn atom has moved 0.8 Å away from it. At a charge of −1, it has 3 Mg at 1.99 Å.", "The following capture's numbers are only for information, and aren't settled, since one of its two states is never stable. At a charge of 0 the defect can capture a hole from the valence-band top, which frees 2.05 eV. The atoms then move, by 3.8 amu^½ Å in mass-weighted distance, and give 1.23 eV to phonons, so the emission peaks at 0.82 eV. Of that relaxation, 0.14 eV is the correction for the cell's size, mostly for the ions' polarisation beyond it. The motion and its forces are only those within the cell. By the forces that set off that motion, the phonons' mean energy is 141 meV, and so the Huang–Rhys factor is 8.7. That makes the band 0.98 eV wide at half its height in the cold, and 0.98 eV at 300 K. The two states' parabolas cross 0.14 eV up, which is the classical barrier to capture without light. Any error in HSE06's gap passes into these energies. This capture is at the level (+1/0), 2.05 eV above the valence-band top and 0.97 eV below the conduction-band bottom. That isn't among the levels above, since the state at a charge of 0 misses being stable by 0.40 eV where it comes nearest. In that state the electron traps itself. 34% of its orbital is on one S, with 23% on one Zn, 15% on one H and 6% on one Se, up to 4.6 Å away. The S's bond to H, of 1.35 Å, lengthens by 0.33 Å, and its 3 bonds to Mg, of 2.51 Å, shorten by 0.09 Å. The S moves 0.23 Å relative to those neighbours. Of the atoms that hold it, one H and one Zn close from 2.18 to 1.68 Å.", "With the Fermi level at the valence-band top, the formation energy is 2.55 eV at a charge of 0. By these runs that charge is never stable."]}, "run_times": {"this_property": ["Our DFT code, r²SCAN single point (4 atoms, 108 k-points): 4 s on 4 vCPUs (AMD EPYC).", "Our DFT code, HSE06 single point (4 atoms, 108 k-points): 11 s on 16 vCPUs (AMD EPYC).", "Our DFT code, r²SCAN single point with band energies (4 atoms, 196 k-points, bands at 4 k-points): 5 s on 4 vCPUs (AMD EPYC).", "Our DFT code, r²SCAN DFPT Γ-point phonons, permittivity and Born charges with their ground state (4 atoms, 196 k-points, further k-points of its own for the field's response): 27 s on 4 vCPUs (AMD EPYC).", "pydefect, finite-size charge corrections, 15 runs: 1 to 4 s each on 4 vCPUs (AMD EPYC), summing to 34 s.", "Its runs, timed or not, include those on the perfect crystal, and any on an element, but not those behind its hull of competing phases."]}}